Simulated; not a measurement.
{"formula": "Sr4LaO(BO3)3", "space_group": "Cm", "property": "Seebeck coefficient against doping and temperature", "of": {"carriers": "holes"}, "method": {"name": "Boltzmann equation at a constant relaxation time, on HSE06's bands with spin–orbit coupling, as our own script fitted them to its levels and r²SCAN's", "program": "The DFT code and BoltzTraP2 26.3.1", "known_error": "In our only tests with gaps over 1 eV in r²SCAN, on three oxides and TiCoSb, whose gaps reach 2.2 eV, it fell short of all 14 measured coefficients, typically by a third. Our checks add no k-points between the lines that a note describes, so a value can occasionally be off by several times what they show, above all where many bands cross near an edge, as in a supercell."}, "notes": ["Each mass is that of one parabolic band with as many holes and the same conductivity or Seebeck coefficient.", "The values without an axis are for grains of all orientations side by side. In so low a symmetry the axes are the conductivity's principal ones, which are found anew at each doping and temperature.", "While one sign of carrier conducts, the coefficient depends on how the relaxation time changes with energy, and not on its length. The second set of values has scattering in proportion to the density of states, which in doped crystals missed measurements by more, nearly always falling short, and sometimes had the wrong sign.", "Doping only moves the Fermi level in the static crystal's bands, which is crude at 10²¹ per cm³. Phonon drag and polarons are left out, and whether the crystal can be so doped or so heated isn't calculated.", "The remaining notes are on the crystal's structure and ground state.", "The gap in r²SCAN is typically 20 to 30% too narrow, by our tests."], "caution": "Some of these results are doubtful; see the notes after them.", "values": {"net_doping_per_cm3": [1e+18, 1e+19, 1e+20, 1e+21], "seebeck_coefficient_microvolt_per_K": {"300 K": [680, 483, 290, 120], "600 K": [764, 566, 368, 173], "900 K": [805, 606, 408, 211]}, "seebeck_coefficient_with_scattering_by_density_of_states_microvolt_per_K": {"300 K": [591, 393, 199, 39], "600 K": [699, 501, 304, 116], "900 K": [758, 560, 362, 169]}, "seebeck_coefficient_by_axis_microvolt_per_K": {"best conducting": {"300 K": [679, 481, 288, 120], "600 K": [763, 565, 367, 173], "900 K": [799, 601, 402, 204]}, "second": {"300 K": [682, 484, 291, 114], "600 K": [757, 559, 361, 164], "900 K": [795, 597, 398, 200]}, "third": {"300 K": [682, 485, 295, 140], "600 K": [794, 596, 399, 210], "900 K": [857, 659, 461, 269]}}, "conductivity_over_relaxation_time_1e18_per_ohm_m_s": {"300 K": [0.0071, 0.071, 0.68, 5.1], "600 K": [0.0037, 0.037, 0.36, 3.0], "900 K": [0.0024, 0.024, 0.23, 2.1]}, "conductivity_over_relaxation_time_by_axis_1e18_per_ohm_m_s": {"best conducting": {"300 K": [0.011, 0.11, 1.0, 7.7], "600 K": [0.0056, 0.056, 0.55, 4.7], "900 K": [0.0036, 0.036, 0.35, 3.1]}, "second": {"300 K": [0.0084, 0.084, 0.81, 6.2], "600 K": [0.0042, 0.042, 0.42, 3.5], "900 K": [0.0026, 0.026, 0.26, 2.3]}, "third": {"300 K": [0.0019, 0.019, 0.18, 1.4], "600 K": [0.0011, 0.011, 0.11, 0.99], "900 K": [0.00089, 0.0088, 0.088, 0.83]}}, "fermi_level_below_the_valence_band_top_eV": {"300 K": [-0.14, -0.08, -0.02, 0.06], "600 K": [-0.36, -0.24, -0.12, 0.01], "900 K": [-0.6, -0.42, -0.24, -0.05]}, "conductivity_mass_in_electron_masses": {"300 K": [4.0, 4.0, 4.1, 5.5], "600 K": [7.7, 7.7, 7.8, 9.3], "900 K": [12, 12, 12, 13]}, "seebeck_mass_in_electron_masses": {"300 K": [4.3, 4.3, 4.4, 4.5], "600 K": [4.1, 4.1, 4.0, 3.8], "900 K": [3.7, 3.7, 3.7, 3.5]}, "highest_power_factor_over_relaxation_time_1e10_W_per_m_K2_s": {"300 K": 8.3, "600 K": 9.3, "900 K": 9.3}, "doping_at_that_power_factor_per_cm3": {"300 K": 5e+20, "600 K": 8e+20, "900 K": 1e+21}, "seebeck_coefficient_at_that_power_factor_microvolt_per_K": {"300 K": 170, "600 K": 193, "900 K": 211}, "gap_of_these_bands_eV": 5.72}, "structure": {"cell": {"a": 8.447, "b": 16.645, "c": 3.819, "beta": 101.97}, "sites": [["Sr", "4b", 0, 0.1126, 0], ["Sr", "4b", 0.117, 0.3171, 0.3282], ["La", "2a", 0.3605, 0, 0.6739], ["B", "2a", 0.7344, 0, 0.3733], ["B", "4b", 0.3092, 0.1928, 0.7549], ["O", "2a", 0.1956, 0, 0.0952], ["O", "2a", 0.5665, 0, 0.2866], ["O", "4b", 0.1587, 0.1699, 0.5666], ["O", "4b", 0.3182, 0.4281, 0.417], ["O", "4b", 0.3275, 0.264, 0.9432], ["O", "4b", 0.4427, 0.1442, 0.7507]], "relaxed_in": "r²SCAN", "starting_structure": "a calculated one from the Open Quantum Materials Database"}, "ground_state": {"method": "r²SCAN", "program": "dft", "energy_above_hull_meV_per_atom": 9, "magnetic_order": "none"}, "notes_on_the_results": {"notes": ["The bands are r²SCAN's, corrected by a fit to HSE06's own levels at 50 k-points. Near the edges the fit misses a point that is left out of it by about 6 meV, on average.", "The bands have a gap of 5.72 eV, against a gap of 4.62 eV in r²SCAN with spin–orbit coupling. HSE06 places f bands only roughly, so these results would be unreliable if the narrow f bands of La lay near a band edge, which this calculation doesn't tell.", "Within 0.3 eV of their top, the valence bands have maxima at Γ (one valley), at the zone-boundary point k = (0, 1, 0.5) (one valley, 0.16 eV lower), at a point near k = (0, 0.54, 0.5) (2 valleys, in one spin–orbit branch, 0.26 eV lower) and at a point near k = (0, 0.54, 0.5) (2 valleys, in one spin–orbit branch, 0.29 eV lower). Here k is in the reciprocal axes of the conventional cell. Valleys with a barrier of under 15 meV between them count as one. Where the coupling parts the spins, a valley that is named for a point may lie beside it. Where two bands cross, the interpolation can make the crossing look like a valley.", "The sums count the calculated bands' states within 1.2 eV of the band edges, with BoltzTraP2's limit on the Fermi function's argument (fd._FD_XMAX) set to 60. For the second set, our script finds the mean squared velocity at each energy in bins of 0.005 meV, on up to eight randomly shifted k-meshes.", "BoltzTraP2 interpolated the bands from 425 k-points that symmetry leaves distinct, and misses further points near the edges by about 1 meV. The crystal's lattice planes lie up to 8.3 Å apart, so each k-point near a band edge was put on a line of 16 across the zone, at right angles to those planes. As a check, the sums were repeated with lines of half as many, and with a Fourier series that is smoother from one line to the next, each time with other random shifts. That changes the given tables of Seebeck coefficients and conductivities by 1% or less, with a coefficient's size taken as at least 86 μV/K and at most 500.", "The highest power factor is sought among the dopings of 10¹⁷ to 10²¹ per cm³ that give the coefficient the carriers' own sign, and leave the Fermi level within 0.5 eV of the gap. At 900 K it is still rising at one of those limits."]}, "run_times": {"this_property": ["r²SCAN+SOC single point with band energies, 4 runs (18 atoms, 45 k-points): from 19 s (bands at 8 k-points) to 53 s (bands at 54 k-points) on 16 vCPUs (AMD EPYC), summing to 2.5 min.", "Gaussian-process model of a hybrid's correction to the bands, 4 runs: 1 to 3 s each on 4 vCPUs, summing to 9 s.", "HSE06+SOC single point with band energies, 3 runs (18 atoms, 15 k-points, light settings): from 2.3 min (bands at 12 k-points) to 2.9 min (bands at 18 k-points) on 16 vCPUs (AMD EPYC), summing to 7.6 min.", "r²SCAN+SOC single point with band energies, 3 runs (18 atoms, 45 k-points, bands at 100 k-points): 3.0 to 5.3 min each on 16 vCPUs (Intel Xeon), summing to 12 min.", "BoltzTraP2, band interpolation and Boltzmann transport, 3 runs (18 atoms, 26 bands): from 27 s (425 irreducible k-points) to 30 s (284 irreducible k-points) on 4 vCPUs (AMD EPYC), summing to 86 s.", "BoltzTraP2, band interpolation and search for valleys (18 atoms, 26 bands, 131 irreducible k-points): 3 s on 4 vCPUs (AMD EPYC).", "Together these used 6.0 vCPU-hours."]}}